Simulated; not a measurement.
{"formula": "Y3Pd2In2", "space_group": "Cmmm", "property": "magnetic moments under pressure", "method": {"name": "r²SCAN, from cells of slightly less and more volume with the shape and atoms relaxed, at 0 K", "program": "dft", "known_error": "In our tests of r²SCAN on three strongly magnetic metals, the net moment's fall with pressure was within 12% of the measured one in two of them, but three times too small in YFe₂, and in 29 crystals whose d ln m/d ln V was 1 or more, another meta-GGA found no magnetic order in half, and typically differed by a factor of two in the rest."}, "caution": "The crystal's structure or ground state is in some doubt; see the notes after the results.", "structure": {"cell": {"a": 3.998, "b": 22.638, "c": 3.678}, "sites": [["Y", "2a", 0, 0, 0], ["Y", "4i", 0, 0.1701, 0], ["Pd", "4j", 0, 0.2905, 0.5], ["In", "4j", 0, 0.4163, 0.5]], "relaxed_in": "r²SCAN", "starting_structure": "a calculated one from the Alexandria database"}, "values": {"log_moment_slope_with_log_volume": null, "hydrostatic_bulk_modulus_GPa": 73.2}, "ground_state": {"method": "r²SCAN", "program": "dft", "energy_above_hull_meV_per_atom": 51, "magnetic_order": "ferromagnetic", "kind_of_order_is_decided_in_this_method": false}, "notes_on_the_results": {"notes": ["With 2% less and more volume (steps of 0.02 in ln V), and the shape and atoms relaxed, in the same magnetic order, the pressure changes by +1.53 and −1.40 GPa, which is a bulk modulus of 73.2 GPa. Each 1% of volume changes a by 0.18%, b by 0.39% and c by 0.43%.", "The moments are too weak for a slope, at 0.028 μB per atom. From the squeezed cell to the stretched one, the integral of the spin density's size is 0.026, 0.028 and 0.030 μB per atom.", "The remaining notes are on the crystal's structure and ground state.", "The magnetic order is undecided, since the lowest states are too close to rank with confidence. DFT often gives a metal weak moments that the real one lacks, so this one's may not be real."]}, "run_times": {"this_property": ["r²SCAN relaxation in a fixed cell, 8 runs (7 atoms, 640 k-points, spin-polarised): from 28 s (1 step) to 1.8 min (4 steps) on 16 vCPUs (Intel Xeon), summing to 8.0 min."]}}